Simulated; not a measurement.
{"formula": "TiAg", "space_group": "P4/nmm", "property": "relaxed structure and ground state", "method": {"name": "r²SCAN", "program": "dft", "in_general": "The crystal is relaxed with density functional theory in a plane-wave PAW code, using r²SCAN, a meta-GGA functional, with spin. DFT starts from a learned potential's guess (PET-MAD or PET-OMat) where that lies near the starting structure, and from the starting structure too where the guess goes far. A few collinear magnetic orders are tried wherever a moment survives, and the relaxation keeps the starting symmetry unless such an order lowers it. All this is at 0 K, for perfectly ordered crystals, without zero-point energy, spin–orbit coupling, a Hubbard U or long-range dispersion forces."}, "structure": {"origin_choice": 2, "cell": {"a": 2.898, "c": 8.16}, "sites": [["Ti", "2c", 0.25, 0.25, 0.1158], ["Ag", "2c", 0.25, 0.25, 0.6273]], "relaxed_in": "r²SCAN", "starting_structure": "a calculated one from the Materials Project", "before_relaxation": {"space_group": "P4/nmm", "origin_choice": 2, "cell": {"a": 2.904, "c": 8.133}, "sites": [["Ti", "2c", 0.25, 0.25, 0.1165], ["Ag", "2c", 0.25, 0.25, 0.6267]]}}, "values": {"volume_Å3_per_atom": 17.13, "density_g_per_cm3": 7.55, "formation_energy_eV_per_atom": -0.055, "cohesive_energy_eV_per_atom": 3.83, "band_gap_eV": 0.0, "magnetic_order": "none"}, "notes_on_the_results": {"notes": ["Relaxed TiAg: space group P4/nmm, 4 atoms in the primitive cell, 17.13 Å³ per atom, 7.55 g/cm³", "Neighbours: Ti has 8 Ti (4 at 2.79 and 4 at 2.90 Å) and 4 Ag at 2.93 Å [cuboctahedron]. Ag has 8 Ag (4 at 2.90 and 4 at 2.92 Å) and 4 Ti at 2.93 Å [cuboctahedron].", "Formation energy: −0.055 eV per atom, from ω-Ti (space group P6/mmm, lower in r²SCAN than its usual form) and fcc Ag (space group Fm-3m).", "Magnetism: no moments. No lower state came from starting with parallel spins.", "Band gap (r²SCAN): none, so it is a metal. The density of states at the Fermi level, averaged over about 0.1 eV, is 0.33 per eV per atom."]}, "run_times": {"this_calculation": ["r²SCAN single point, 4 runs (4 atoms): from 5 s (432 k-points, light settings) to 7 s (432 k-points, spin-polarised, light settings) on 4 vCPUs (AMD EPYC), summing to 24 s.", "r²SCAN relaxation (4 atoms, 588 k-points, 6 steps): 11 s on 4 vCPUs (AMD EPYC).", "r²SCAN relaxation (4 atoms, 3,072 k-points, 6 steps): 14 s on 16 vCPUs (AMD EPYC).", "r²SCAN single point with band energies (4 atoms, 726 k-points, bands at 293 k-points): 11 s on 4 vCPUs (AMD EPYC).", "Together these used 6.8 vCPU-minutes."]}}